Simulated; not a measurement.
{"series": "Guests making the same hops into vacancies of amorphous TiSi: hop 3, between sites of Ti", "what_changes": "the guest", "about": "These values are gathered from the members' own records, and the series may have further members that aren't given here. A pair of members is compared in the methods that have both. The methods disagree on it if two put it in opposite orders, each by more than any stated margin, and it's otherwise too close to tell if one is within that margin. Signs are counted likewise. A percentage is null where the mean size is within the margin. Agreement between methods doesn't show that they're right.", "quantities": [{"quantity": "the energy of putting the guest on that site, against both elements, in eV", "methods_and_checks": ["Plane-wave PAW DFT, on paths that a learned potential proposed, in cells of 100 to 120 atoms that learned potentials quenched. The other methods are single points on them, and PBEsol's and RPBE's are scaled to their own volumes. This sort of host hasn't been checked. In metallic glasses, changes between guests in the main method's mean activation over the host's own atom missed those in measured activation energies of diffusion by 105% of their size. Sites differ, and one guest's barriers in one host scatter by a median 60% of their mean."], "members": [{"member": "Li", "r²SCAN": 1.11, "PBEsol": 1.19, "RPBE": 1.02}, {"member": "Be", "r²SCAN": 1.19, "PBEsol": 1.13, "RPBE": 1.17}, {"member": "B", "note": "With no vacancy beside it, the guest slid 1.4 Å off the site.", "r²SCAN": 2.25, "PBEsol": 2.29, "RPBE": 2.2}, {"member": "Na", "r²SCAN": 2.45, "PBEsol": 2.64, "RPBE": 2.48}, {"member": "Mg", "r²SCAN": 1.24, "PBEsol": 1.26, "RPBE": 1.15}, {"member": "Al", "r²SCAN": 0.89, "PBEsol": 0.83, "RPBE": 0.81}, {"member": "Si", "r²SCAN": 1.3, "PBEsol": 1.0, "RPBE": 1.19}, {"member": "P", "r²SCAN": 1.13, "PBEsol": 0.8, "RPBE": 1.06}, {"member": "Cr"}, {"member": "Mn"}, {"member": "Co"}, {"member": "Ni"}, {"member": "Cu", "r²SCAN": 1.29, "PBEsol": 1.29, "RPBE": 1.16}, {"member": "Zn", "r²SCAN": 0.98, "PBEsol": 0.89, "RPBE": 1.0}, {"member": "Ga", "r²SCAN": 0.9, "PBEsol": 0.73, "RPBE": 0.93}, {"member": "Ge", "r²SCAN": 1.43, "PBEsol": 1.07, "RPBE": 1.27}, {"member": "Y", "r²SCAN": 1.02, "PBEsol": 0.89, "RPBE": 0.89}, {"member": "Zr", "PBEsol": 0.06, "RPBE": 0.06}, {"member": "Nb", "r²SCAN": 0.29, "PBEsol": 0.31, "RPBE": 0.28}, {"member": "Mo", "r²SCAN": 0.66, "PBEsol": 0.66, "RPBE": 0.62}, {"member": "Ru", "r²SCAN": 0.08, "PBEsol": 0.21, "RPBE": 0.08}, {"member": "Rh", "r²SCAN": -0.33, "PBEsol": -0.24, "RPBE": -0.33}, {"member": "Pd", "r²SCAN": 0.18, "PBEsol": 0.12, "RPBE": 0.1}, {"member": "Ag", "r²SCAN": 1.72, "PBEsol": 1.56, "RPBE": 1.58}, {"member": "In", "r²SCAN": 1.61, "PBEsol": 1.49, "RPBE": 1.68}, {"member": "Sn", "r²SCAN": 1.56, "PBEsol": 1.35, "RPBE": 1.52}, {"member": "Sb", "r²SCAN": 1.77, "PBEsol": 1.43, "RPBE": 1.66}, {"member": "La", "r²SCAN": 2.31, "PBEsol": 2.06, "RPBE": 2.07}, {"member": "Hf", "r²SCAN": 0.16, "PBEsol": 0.13, "RPBE": 0.16}, {"member": "Ta", "r²SCAN": 0.44, "PBEsol": 0.45, "RPBE": 0.43}, {"member": "W", "r²SCAN": 1.04, "PBEsol": 0.99, "RPBE": 0.98}, {"member": "Re", "r²SCAN": 0.66, "PBEsol": 0.75, "RPBE": 0.69}, {"member": "Ir", "r²SCAN": -0.33, "PBEsol": -0.19, "RPBE": -0.28}, {"member": "Pt", "r²SCAN": -0.35, "PBEsol": -0.29, "RPBE": -0.33}, {"member": "Au", "r²SCAN": 1.08, "PBEsol": 0.94, "RPBE": 0.98}, {"member": "Bi", "r²SCAN": 2.72, "PBEsol": 2.33, "RPBE": 2.56}]}, {"quantity": "the guest's binding to the vacancy, positive where they attract, in eV", "methods_and_checks": ["Plane-wave PAW DFT, on paths that a learned potential proposed, in cells of 100 to 120 atoms that learned potentials quenched. The other methods are single points on them, and PBEsol's and RPBE's are scaled to their own volumes. This sort of host hasn't been checked. In metallic glasses, changes between guests in the main method's mean activation over the host's own atom missed those in measured activation energies of diffusion by 105% of their size. Sites differ, and one guest's barriers in one host scatter by a median 60% of their mean."], "members": [{"member": "Li", "PBEsol": -0.15}, {"member": "Be", "note": "The guest's places with and without the vacancy are 1.4 Å apart, so the difference between two sites might count as binding."}, {"member": "B", "note": "Its record lists a doubt.", "r²SCAN": 0.01, "PBEsol": 0.12, "RPBE": 0.09}, {"member": "Na", "r²SCAN": 0.23, "PBEsol": 0.21, "RPBE": 0.22}, {"member": "Mg", "r²SCAN": -0.01, "PBEsol": 0.0, "RPBE": -0.01}, {"member": "Al", "r²SCAN": -0.32, "RPBE": -0.26}, {"member": "Si", "note": "The guest's places with and without the vacancy are 1.1 Å apart, so the difference between two sites might count as binding."}, {"member": "P", "note": "Its record lists a doubt.", "r²SCAN": -0.2, "PBEsol": -0.29, "RPBE": -0.2}, {"member": "Cr"}, {"member": "Mn"}, {"member": "Co"}, {"member": "Ni"}, {"member": "Cu", "note": "Its record lists a doubt.", "r²SCAN": -0.34, "PBEsol": -0.38, "RPBE": -0.32}, {"member": "Zn", "note": "The guest's places with and without the vacancy are 1.1 Å apart, so the difference between two sites might count as binding."}, {"member": "Ga", "note": "The guest's places with and without the vacancy are 1.0 Å apart, so the difference between two sites might count as binding."}, {"member": "Ge", "r²SCAN": -0.31, "PBEsol": -0.3, "RPBE": -0.25}, {"member": "Y", "r²SCAN": 0.55, "PBEsol": 0.52, "RPBE": 0.48}, {"member": "Zr", "r²SCAN": 0.28, "RPBE": 0.25}, {"member": "Nb", "r²SCAN": 0.09, "PBEsol": 0.09, "RPBE": 0.08}, {"member": "Mo", "note": "The vacancy didn't stay open beside this guest."}, {"member": "Ru", "r²SCAN": -0.39, "PBEsol": -0.32, "RPBE": -0.33}, {"member": "Rh", "r²SCAN": -0.39, "RPBE": -0.35}, {"member": "Pd", "r²SCAN": -0.32, "PBEsol": -0.36, "RPBE": -0.3}, {"member": "Ag", "note": "The guest's places with and without the vacancy are 1.4 Å apart, so the difference between two sites might count as binding."}, {"member": "In", "r²SCAN": -0.1, "PBEsol": -0.15, "RPBE": -0.06}, {"member": "Sn", "note": "Its record lists a doubt.", "r²SCAN": -0.1, "PBEsol": -0.08, "RPBE": -0.04}, {"member": "Sb", "note": "Its record lists a doubt.", "r²SCAN": -0.15, "PBEsol": -0.13, "RPBE": -0.1}, {"member": "La", "r²SCAN": 1.16, "PBEsol": 1.03, "RPBE": 0.98}, {"member": "Hf", "r²SCAN": 0.2, "PBEsol": 0.2, "RPBE": 0.18}, {"member": "Ta", "r²SCAN": 0.04, "PBEsol": 0.05, "RPBE": 0.04}, {"member": "W", "note": "The vacancy didn't stay open beside this guest."}, {"member": "Re", "r²SCAN": -0.3, "PBEsol": -0.23, "RPBE": -0.26}, {"member": "Ir", "r²SCAN": -0.48, "PBEsol": -0.53, "RPBE": -0.44}, {"member": "Pt", "r²SCAN": -0.39, "PBEsol": -0.44, "RPBE": -0.35}, {"member": "Au", "note": "The pair falls from its start with hardly any barrier, so that is no resting place."}, {"member": "Bi", "note": "Its record lists a doubt.", "r²SCAN": 0.05, "PBEsol": 0.07}]}, {"quantity": "the hop's barrier, in eV", "methods_and_checks": ["Plane-wave PAW DFT, on paths that a learned potential proposed, in cells of 100 to 120 atoms that learned potentials quenched. The other methods are single points on them, and PBEsol's and RPBE's are scaled to their own volumes. This sort of host hasn't been checked. In metallic glasses, changes between guests in the main method's mean activation over the host's own atom missed those in measured activation energies of diffusion by 105% of their size. Sites differ, and one guest's barriers in one host scatter by a median 60% of their mean."], "members": [{"member": "Li", "note": "From both sites the guest relaxed to within 1 Å of one place, so it makes no hop between them."}, {"member": "Be", "note": "Its record lists a doubt.", "r²SCAN": 0.43, "PBEsol": 0.45, "RPBE": 0.34}, {"member": "B", "note": "Its record lists a doubt.", "r²SCAN": 1.62, "PBEsol": 1.58, "RPBE": 1.49}, {"member": "Na", "note": "From both sites the guest relaxed to within 1 Å of one place, so it makes no hop between them."}, {"member": "Mg", "note": "From both sites the guest relaxed to within 1 Å of one place, so it makes no hop between them."}, {"member": "Al", "note": "From both sites the guest relaxed to within 1 Å of one place, so it makes no hop between them."}, {"member": "Si", "r²SCAN": 0.72, "PBEsol": 0.92, "RPBE": 0.63}, {"member": "P", "note": "Its record lists a doubt.", "r²SCAN": 0.85, "PBEsol": 0.92, "RPBE": 0.77}, {"member": "Ti", "r²SCAN": 1.09, "PBEsol": 1.05, "RPBE": 1.0}, {"member": "Cr"}, {"member": "Mn"}, {"member": "Co"}, {"member": "Ni"}, {"member": "Cu", "note": "Its record lists a doubt.", "r²SCAN": 0.19, "PBEsol": 0.12, "RPBE": 0.12}, {"member": "Zn", "note": "From both sites the guest relaxed to within 1 Å of one place, so it makes no hop between them."}, {"member": "Ga", "note": "From both sites the guest relaxed to within 1 Å of one place, so it makes no hop between them."}, {"member": "Ge", "note": "The guest hardly rests at its start, as its path rises by under 0.05 eV, on the band or in the single points."}, {"member": "Y", "r²SCAN": 0.6, "PBEsol": 0.65, "RPBE": 0.58}, {"member": "Zr", "r²SCAN": 1.12, "PBEsol": 1.11, "RPBE": 1.05}, {"member": "Nb", "r²SCAN": 1.46, "PBEsol": 1.39, "RPBE": 1.32}, {"member": "Mo", "note": "Beside this guest, a host atom (Si) moved into the vacancy, so the guest doesn't make this hop."}, {"member": "Ru", "r²SCAN": 0.97, "PBEsol": 0.99, "RPBE": 0.87}, {"member": "Rh", "r²SCAN": 0.73, "PBEsol": 0.55, "RPBE": 0.63}, {"member": "Pd", "PBEsol": 0.34, "RPBE": 0.34}, {"member": "Ag", "note": "From both sites the guest relaxed to within 1 Å of one place, so it makes no hop between them."}, {"member": "In", "note": "From both sites the guest relaxed to within 1 Å of one place, so it makes no hop between them."}, {"member": "Sn", "note": "Its record lists a doubt.", "r²SCAN": 0.16, "PBEsol": 0.22, "RPBE": 0.17}, {"member": "Sb", "note": "Its record lists a doubt.", "r²SCAN": 0.29, "RPBE": 0.23}, {"member": "La", "note": "From both sites the guest relaxed to within 1 Å of one place, so it makes no hop between them."}, {"member": "Hf", "r²SCAN": 1.19, "PBEsol": 1.16, "RPBE": 1.1}, {"member": "Ta", "r²SCAN": 1.52, "PBEsol": 1.43, "RPBE": 1.37}, {"member": "W", "note": "Beside this guest, a host atom (Si) moved into the vacancy, so the guest doesn't make this hop."}, {"member": "Re", "r²SCAN": 1.38, "PBEsol": 1.35, "RPBE": 1.22}, {"member": "Ir", "r²SCAN": 0.7, "PBEsol": 0.45, "RPBE": 0.59}, {"member": "Pt", "r²SCAN": 0.54, "PBEsol": 0.39, "RPBE": 0.44}, {"member": "Au", "note": "The guest hardly rests at its start, as its path rises by under 0.05 eV, on the band or in the single points."}, {"member": "Bi", "note": "Its record lists a doubt."}]}, {"quantity": "the energy of forming the vacancy beside the guest and making the hop, over that for the host's own atom, in eV", "methods_and_checks": ["Plane-wave PAW DFT, on paths that a learned potential proposed, in cells of 100 to 120 atoms that learned potentials quenched. The other methods are single points on them, and PBEsol's and RPBE's are scaled to their own volumes. This sort of host hasn't been checked. In metallic glasses, changes between guests in the main method's mean activation over the host's own atom missed those in measured activation energies of diffusion by 105% of their size. Sites differ, and one guest's barriers in one host scatter by a median 60% of their mean."], "members": [{"member": "Li", "note": "From both sites the guest relaxed to within 1 Å of one place, so it makes no hop between them."}, {"member": "Be", "note": "The guest's places with and without the vacancy are 1.4 Å apart, so the difference between two sites might count as binding."}, {"member": "B", "note": "Its record lists a doubt.", "r²SCAN": 0.52, "PBEsol": 0.41, "RPBE": 0.4}, {"member": "Na", "note": "From both sites the guest relaxed to within 1 Å of one place, so it makes no hop between them."}, {"member": "Mg", "note": "From both sites the guest relaxed to within 1 Å of one place, so it makes no hop between them."}, {"member": "Al", "note": "From both sites the guest relaxed to within 1 Å of one place, so it makes no hop between them."}, {"member": "Si", "note": "The guest's places with and without the vacancy are 1.1 Å apart, so the difference between two sites might count as binding."}, {"member": "P", "note": "Its record lists a doubt.", "r²SCAN": -0.03, "PBEsol": 0.16, "RPBE": -0.03}, {"member": "Cr"}, {"member": "Mn"}, {"member": "Co"}, {"member": "Ni"}, {"member": "Cu", "note": "Its record lists a doubt.", "r²SCAN": -0.56, "PBEsol": -0.55, "RPBE": -0.56}, {"member": "Zn", "note": "From both sites the guest relaxed to within 1 Å of one place, so it makes no hop between them."}, {"member": "Ga", "note": "From both sites the guest relaxed to within 1 Å of one place, so it makes no hop between them."}, {"member": "Ge", "note": "The guest hardly rests at its start, as its path rises by under 0.05 eV, on the band or in the single points."}, {"member": "Y", "r²SCAN": -1.03, "PBEsol": -0.92, "RPBE": -0.91}, {"member": "Zr", "r²SCAN": -0.25, "PBEsol": -0.21, "RPBE": -0.2}, {"member": "Nb", "r²SCAN": 0.28, "PBEsol": 0.25, "RPBE": 0.25}, {"member": "Mo", "note": "Beside this guest, a host atom (Si) moved into the vacancy, so the guest doesn't make this hop."}, {"member": "Ru", "PBEsol": 0.26, "RPBE": 0.2}, {"member": "Rh", "r²SCAN": 0.04, "PBEsol": -0.09, "RPBE": -0.02}, {"member": "Pd", "r²SCAN": -0.34, "PBEsol": -0.35, "RPBE": -0.36}, {"member": "Ag", "note": "From both sites the guest relaxed to within 1 Å of one place, so it makes no hop between them."}, {"member": "In", "note": "From both sites the guest relaxed to within 1 Å of one place, so it makes no hop between them."}, {"member": "Sn", "note": "Its record lists a doubt.", "r²SCAN": -0.82, "PBEsol": -0.75, "RPBE": -0.79}, {"member": "Sb", "note": "Its record lists a doubt.", "r²SCAN": -0.65, "PBEsol": -0.65, "RPBE": -0.67}, {"member": "La", "note": "From both sites the guest relaxed to within 1 Å of one place, so it makes no hop between them."}, {"member": "Hf", "r²SCAN": -0.09, "PBEsol": -0.09, "RPBE": -0.09}, {"member": "Ta", "r²SCAN": 0.39, "PBEsol": 0.33, "RPBE": 0.33}, {"member": "W", "note": "Beside this guest, a host atom (Si) moved into the vacancy, so the guest doesn't make this hop."}, {"member": "Re", "r²SCAN": 0.6, "PBEsol": 0.53, "RPBE": 0.48}, {"member": "Ir", "r²SCAN": 0.09, "PBEsol": -0.07, "RPBE": 0.03}, {"member": "Pt", "r²SCAN": -0.16, "PBEsol": -0.23, "RPBE": -0.2}, {"member": "Au", "note": "The guest hardly rests at its start, as its path rises by under 0.05 eV, on the band or in the single points."}, {"member": "Bi", "note": "Its record lists a doubt.", "r²SCAN": -0.99, "PBEsol": -0.98, "RPBE": -0.99}]}]}